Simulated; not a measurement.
{"formula": "In2NpCl3F3", "space_group": "Amm2", "property": "effective masses", "method": {"name": "r²SCAN without spin–orbit coupling or phonons, as the bare bands' conductivity masses, averaged over each edge's carriers at 300 K", "program": "The DFT code and BoltzTraP2 26.3.1", "known_error": "We have no test on magnets or on bands as narrow as its electrons', whose masses depend strongly on the functional, and whose real carriers often hop as small polarons."}, "notes": ["The layers lie in the ac plane.", "A carrier's mass is the harmonic mean over directions.", "The distance to the next band is the least at one k-point, among the states within 0.1 eV of the edge.", "A density-of-states mass is that of one band with both spins which would hold as many carriers.", "The moments are held in their order, which a real crystal may have lost at 300 K. Another order, even of nearly the same energy, can halve or double a heavy mass.", "Values are capped at 50 mₑ. A heavier mass is only rough, and the interpolation's noise can make it far too light.", "In reality an actinide's 5f bands are much changed by spin–orbit coupling and by correlation, which are left out, so the figures for any edge that is made of them are only a rough guide.", "Coordinates of k are in the reciprocal axes of the conventional cell.", "The remaining notes are on the crystal's structure and ground state.", "A partly filled 5f shell has several states in r²SCAN, and a calculation can end in one that is up to 0.1 eV per atom above the lowest, with another gap and another ranking of the magnetic orders. An order of the 5f electrons can distort a crystal far more here than it really does: in our tests it strained a cubic one by 3.5%.", "The ground state's moments on neptunium are the spins alone, without the orbital moments that spin–orbit coupling brings. The real moments on neptunium, and their order, may be quite different, or they may vanish.", "r²SCAN puts the filled 5f levels of neptunium too high and the empty ones too low, so the real gap may be much wider than r²SCAN's, as it was by 1.5 to 2 eV in our tests of three dioxides. Spin–orbit coupling, which is left out, splits the 5f bands of neptunium, and may change the band gap markedly.", "r²SCAN can choose the wrong magnetic order, or give one to a crystal that really has none."], "caution": "Some of these results are doubtful; see the notes after them.", "values": {"electron_mass_mₑ": "over 50", "electron_masses_by_direction_mₑ": {"along a": 50, "along b": "over 50", "along c": "over 50"}, "electron_mass_within_layers_mₑ": "over 50", "electron_density_of_states_mass_mₑ": 22, "effective_density_of_conduction_states_at_300_K_per_cm3": 2.5e+21, "conduction_bottom_at": "near k = (0.34, 0, 0.35)", "distance_to_the_next_conduction_band_of_its_spin_eV": 0.0, "distance_to_the_conduction_bottom_of_the_other_spin_eV": 0.97, "hole_mass_mₑ": 0.71, "hole_masses_by_direction_mₑ": {"along a": 0.39, "along b": 0.89, "along c": 1.9}, "hole_mass_within_layers_mₑ": 0.64, "hole_density_of_states_mass_mₑ": 0.52, "effective_density_of_valence_states_at_300_K_per_cm3": 9.3e+18, "valence_top_at": "zone-boundary point k = (0.5, 0, 0)", "distance_to_the_next_valence_band_of_its_spin_eV": 1.04, "distance_to_the_valence_top_of_the_other_spin_eV": 0.13}, "structure": {"cell": {"a": 3.653, "b": 15.259, "c": 7.171}, "sites": [["In", "4d", 0, 0.1565, 0], ["Np", "2b", 0.5, 0, 0.4848], ["Cl", "2b", 0.5, 0, 0.0759], ["Cl", "4e", 0.5, 0.1601, 0.6645], ["F", "2a", 0, 0, 0.6837], ["F", "4d", 0, 0.0809, 0.3726]], "relaxed_in": "r²SCAN", "starting_structure": "a calculated one from the Alexandria database"}, "ground_state": {"method": "r²SCAN", "program": "dft", "energy_above_hull_meV_per_atom": 179, "magnetic_order": "ferromagnetic", "kind_of_order_is_decided_in_this_method": false}, "notes_on_the_results": {"notes": ["The conduction band comes within 0.02 eV of its bottom at the zone-boundary point k = (0.5, 0, 0) too.", "Electrons, whose edge lies at a point near k = (0.34, 0, 0.35): 49.5 mₑ along a, 59 along b and 76 along c, with a harmonic mean of 60. Within the layers the mass runs from 49.5 mₑ along a to 76 along c, with a harmonic mean of 60, or 49.7 with the heavier counted as 50. Their band comes within 0.02 eV of that edge at the zone-boundary point k = (0.5, 0, 0), where the gap counts as direct. Their density-of-states mass, that of one band with both spins which would hold as many carriers as all their valleys do, is 21.6 mₑ. At the edge's own wavevector, the next band of its spin lies 0.11 eV higher. Among the states within 0.1 eV of the edge, that vertical distance falls to zero. The other spin's edge lies about 0.97 eV higher.", "HSE06 puts the conduction bottom at zone-boundary point k = (0.5, 1, 0), so the electrons' masses may differ from these.", "The gap of these bands, 0.17 eV, is well under HSE06's, 1.12, so their edges may be other states than the real ones, or have other shapes.", "The remaining notes are on the crystal's structure and ground state.", "The crystal's relaxation began in space group P-62m with 9 atoms in the primitive cell, and didn't keep that symmetry.", "The magnetic order is undecided, since the lowest states are too close to rank with confidence."]}, "run_times": {"this_property": ["r²SCAN single point with band energies, 9 runs (9 atoms, 448 k-points, spin-polarised): from 52 s (bands at 1 k-point) to 2.1 min (bands at 320 k-points) on 16 vCPUs (Intel Xeon), summing to 13 min.", "BoltzTraP2, band interpolation and Boltzmann transport (9 atoms, 5 bands, 465 irreducible k-points): 16 s on 4 vCPUs (AMD EPYC).", "Together these used 3.4 vCPU-hours."]}}